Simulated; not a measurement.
{"formula": "NiAsO2", "space_group": "P2/c", "property": "surface energy and work function", "of": {"face": "(0 0 1)", "termination": "O, with NiAs at 0.51 Å beneath it as cut"}, "method": {"name": "r²SCAN on a slab", "program": "dft", "known_error": "In our r²SCAN tests on four faces of Fe and Ni, work functions were 0.25 to 1.0 eV too low, and Fe's mean surface energy matched measurement; other magnets' are untested."}, "notes": ["The slab was started in the crystal's magnetic order, and no other was tried at the face.", "The surface stress is rough: in our test on one face of a metal, it went from 0.8 to 1.9 N/m with the mesh and the thickness.", "The moments are sizes, for each element's outermost atoms, however deep those lie. Each is within a sphere whose radius is about 0.4 of its atom's shortest bond, so a change in that bond at the face changes the value by that alone.", "The cut breaks 10.9 Ni–O (2.04 Å) and 5.5 As–As (2.65 Å) bonds per nm², for the two new faces together.", "The slab's atoms weren't shaken in DFT, so any distortion that orders the orbitals at the face may have been missed. In our tests with a U on six faces whose ions have a choice of orbitals, shaking lowered two surface energies, by 12 and 23%.", "The slab is bare and stoichiometric. A learned potential (PET-OMat) chose its cut and starting positions, from which r²SCAN relaxed it. A reconstruction may have been missed, and no other thickness was tried.", "The remaining notes are on the crystal's structure and ground state.", "Without a U, r²SCAN can turn an insulating oxide or halide with moments into a metal.", "r²SCAN can give a metal moments that are too large, or that the real one lacks, and can choose the wrong order."], "caution": "Some of these results are doubtful; see the notes after them.", "structure": {"cell": {"a": 5.667, "b": 3.229, "c": 5.295, "beta": 108.85}, "sites": [["Ni", "2e", 0, 0.2483, 0.25], ["As", "2f", 0.5, 0.4889, 0.25], ["O", "4g", 0.1941, 0.2478, 0.6483]], "relaxed_in": "r²SCAN", "starting_structure": "a calculated one from the Alexandria database", "slab": {"atoms": 48, "thickness_A": 15.0, "surface_cell": {"a": 6.46, "b": 6.52, "gamma": 60.3}}}, "values": {"surface_energy_J_per_m2": 0.79, "work_function_eV": null, "tensile_surface_stress_averaged_over_directions_N_per_m": 1.3, "outer_atoms_move_out_from_slab_middle_A": {"O": -0.11}, "moment_within_spheres_of_topmost_atoms_μB": {"Ni": 1.57}, "their_moment_within_spheres_in_the_crystal_μB": {"Ni": 1.61}}, "ground_state": {"method": "r²SCAN", "program": "dft", "energy_above_hull_meV_per_atom": 216, "magnetic_order": "antiferromagnetic", "kind_of_order_is_decided_in_this_method": false}, "notes_on_the_results": {"notes": ["The crystal has next to no gap, but the slab has one of 0.33 eV, and its Fermi level is taken at the middle of that. So its levels are unreliable, and aren't given as values.", "In r²SCAN+U (U = 2.4 eV on Ni) the crystal is a metal. Here it's relaxed and cut without the U, which our slabs keep only for closed shells, or for magnets with a clear gap. The slab's d or f electrons may still have settled in other orbitals than the crystal's, which isn't checked directly.", "The remaining notes are on the crystal's structure and ground state.", "The crystal's relaxation began in space group R-3m with 4 atoms in the primitive cell, and didn't keep that symmetry.", "The magnetic order is undecided, since the lowest states are too close to rank with confidence.", "The pattern of the opposed spins is in doubt, since the order that was lowest in rougher runs seems to lack a change of structure by which the ground state gained."]}, "run_times": {"this_property": ["The learned potential PET-OMat, first guess at the structure, which DFT may not use (16 atoms): 10 s on 4 vCPUs (AMD EPYC).", "The learned potential PET-OMat, screening and relaxations of candidate slabs, 3 runs (at most 96 atoms): from 47 s (1 face) to 5.6 min (12 faces) on 16 vCPUs, summing to 8.4 min.", "r²SCAN relaxation in a fixed cell, 3 runs (spin-polarised, cell with vacuum): from 1.9 min (32 atoms, 42 k-points, 5 steps) to 9.8 min (64 atoms, 24 k-points, 8 steps) on 16 vCPUs (Intel Xeon), summing to 15 min.", "r²SCAN single point, 6 runs (spin-polarised): from 82 s (16 atoms, 1,053 k-points) to 8.7 min (64 atoms, 54 k-points, cell with vacuum) on 16 vCPUs (Intel Xeon), summing to 24 min.", "r²SCAN single point with band energies, 2 runs (spin-polarised, cell with vacuum): 3.5 min (48 atoms, 81 k-points, bands at 20 k-points) and 12 min (64 atoms, 54 k-points, bands at 17 k-points) on 16 vCPUs (Intel Xeon).", "Together these used 17 vCPU-hours.", "These runs were for 3 cuts of its faces together."]}}